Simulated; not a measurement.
{"property": "capture of carriers at a defect's level", "host": "monoclinic HfO₂", "formula": "HfO2", "space_group": "P2_1/c", "defect": "La on a site of Hf next to a vacancy of O", "symbol": "La_Hf–v_O", "level": "(+2/+1)", "lies_on": "site 2 of O's 2 kinds (3 Hf at a mean 2.08 Å in the crystal)", "series": ["Capture at the levels of La_Hf–v_O in monoclinic HfO₂", "Capture at the (+2/+1) level of La_Hf in monoclinic HfO₂, alone and with a neighbouring defect", "Capture at the (+2/+1) level of v_O in monoclinic HfO₂, alone and with a neighbouring defect"], "method": "Every value is calculated by DFT, and not measured, in our plane-wave PAW DFT code. Each is under its method's name: the screened hybrid HSE06; DD-r²SCAN, which is r²SCAN with a share of 1/ε∞ = 0.22 of unscreened exact exchange; the middle-range hybrid HISS; or plain r²SCAN, whose gap is too narrow. The cell has 144 sites, on r²SCAN's lattice, with one mean-value k-point and smooth cutoffs centred on 510 eV (HSE06 and HISS) and 540 eV (DD-r²SCAN and r²SCAN). Each charge's start came from a search of many sites, shapes and spins in r²SCAN and HSE06, on an earlier build. HSE06 relaxed those starts. To find two states that a downhill path joins, one charge's structure is then given the other charge and relaxed. Each method relaxed both states at those spins, and followed each along the line through the minima, with closed shells kept unpolarised. Lower electronic states were searched for at both minima's structures, and not at the other points. The points take a looser SCF tolerance than the default, which moved a test's energy by under 0.2 meV. Where the carrier leaves its orbital on the defect, the difference of the two curves is extended as a straight line. Levels have Kumagai and Oba's correction (Phys. Rev. B 89, 195205), and count from that method's own band edges. The ions beyond the cell are added, as a second vibration that a point charge displaces, to the relaxation energies, Huang–Rhys factors, light, barriers and cross-sections. Cross-sections follow Alkauskas, Yan and Van de Walle (Phys. Rev. B 90, 075202), on each method's anharmonic curves. All take HSE06's electron–phonon coupling with the bands within 26 meV of the edge, uncorrected for the cell's charge, and a point charge's Sommerfeld factor at HSE06's harmonic mean mass. That analysis is by our own code. There is no spin–orbit coupling, dispersion term, vibrational entropy or narrowing of the gap by vibrations.", "lab_check": {"result": "This kind missed most of the marks that were set before it was compared with measurements. Only its levels passed. The figures are HSE06's, mostly for Si, Ge and GaN, and no gate oxide or silicon nitride was checked.", "levels": "Passed in HSE06 and DD-r²SCAN, and missed in the other two. 55 of 57 were found, and missed by 0.13 eV on average (10% of the gap), and by up to 0.67. DD-r²SCAN's missed by 0.13, HISS's by 0.18 and r²SCAN's by 0.28. Differences within a host missed by 0.14 eV, which is 90% of their mean size, though those over 0.2 eV had the right sign in 93% of pairs. The only three in oxides (Ga₂O₃ and ZnO) were all about 0.4 eV too shallow (34 to 71% of their depth). HSE06's gaps of GaN and AlN are 8% too narrow, and the other hybrids' 5 to 16% too wide. Oxides' gaps may be further off.", "relaxation_energies": "Missed. 20 were too large by 0.17 eV on average (53% of the measured mean), as an offset and not a factor, and the other hybrids' were larger still. In GaN about 0.07 eV of that comes from how the measured ones are defined. Changes within a host were good to 28%, and those over 0.1 eV had the right sign in 96% of pairs. Ten phonon energies were 37% too low, largely as they leave out the ions beyond the cell.", "light": "Missed. All 16 energies were too low, by 0.45 eV on average (17%; DD-r²SCAN's missed by 12% and HISS's by 11%) and by up to 1.3 in ZnO, though changes over 0.2 eV within a host all had the right sign. Ten widths in GaN were within 11% on average, but their order was unreliable.", "cross_sections": "Missed badly. 30 of 44 got a value. The 16 that release under three times their relaxation energy were off by a median factor of 10, and by up to 10⁵. The other 14 were off by a median factor of about 6,000, and by up to 10¹⁰ or more, nearly all too low, as were all 7 at attractive centres.", "barriers": "Missed. The cross-sections' own had a value for only 11, which missed by 0.02 eV on average, or as much as their size. Of the 16 classical barriers on the curves, 8 were under 0.1 eV, and the rest were 0.12 to 2.3 eV. So a high barrier or a small cross-section here doesn't show that the real capture is slow."}, "known_error": "A random sample, of 69 levels of 25 defects, was repeated in HSE06 in a cell about twice as large, at one k-point. In gaps over 2 eV the levels moved by 0.3% of the gap on average, the relaxation energies by 1.5% of their mean and the barriers by 5% of theirs. In narrower gaps those were 1.3%, 7% and 27%, the last mostly in a few cases. Cross-sections typically moved under twofold, but at worst by over 10⁵ (in Ge). By the later, fuller set of those repeats, about one in nine distances between the minima, and one in seven Huang–Rhys factors, moved by 10% or more. Searching 26 crossings in all coordinates changed their barriers by about 20% of their mean, and lowered 5 by over 0.1 eV. In a small cell, VASP's HSE06 repeated 172 sums of the two relaxation energies to 0.3% of their mean in the wider gaps, and to 0.5% in the narrower. In one more it ended in another electronic state, and was 55% higher. A barrier that rests on an extended curve is rough. Searching 61 defects again, with three times the random moves, found a lower state at 7 of their 183 stable charges (4%).", "definitions": "Q is the mass-weighted distance along the straight line from the higher charge's minimum (x = 0) to the lower's (x = 1). A charge's relaxation energy is its energy at the other's structure above its own minimum. Its phonon energy is from the cell's curvature along Q about that minimum, and its Huang–Rhys factor counts the phonons in its relaxation. A barrier on the curves is the least classical energy at which the two states meet, with the carrier at its band's edge. Tunnelling or a crossing off the line can make a real activation energy far lower, and a repulsive centre's field adds to it. Marcus's is (released − λ)²/4λ, for the mean relaxation energy λ, where the two are within twofold. A capture is inverted if it releases more than the final charge's relaxation energy. Light's energies are vertical ones, between the level and that band's edge. They're given where they lie in the gap and both charges keep the carrier on the defect, and don't show that it glows. A width is at half height, for a Gaussian. It takes one vibration along the line for all those in the cell, and so is narrower than they would give wherever soft and stiff ones both take part. A cross-section is for direct capture by many phonons alone, into one final structure, and is the coefficient over √(3kT/m), with the density-of-states mass. It leaves out capture through excited or hydrogen-like states, other vibrations, Auger capture and light, so a real one can be far larger. The carrier is taken to be in its band, though many oxides trap holes by themselves. A host's atom between the sites, with an empty site beside it, has sometimes just swung aside by about 1 Å, with its bonds whole. A small v is a vacancy.", "notes_with_values_in_HSE06_unless_they_name_another_method": ["In this host HSE06 traps a hole with no defect, about 0.11 eV from its band's edge. So a defect binds one only by as much as its level is deeper than that.", "Some of these results are doubtful; see the notes after them."], "band_gap_eV": {"HSE06": 5.72, "DD-r²SCAN": 6.58, "HISS": 6.58, "r²SCAN": 4.59}, "level_above_valence_band_eV": {"HSE06": 0.18, "DD-r²SCAN": 0.64, "HISS": 0.63}, "distance_between_the_minima_u½Å": {"HSE06": 3.5, "DD-r²SCAN": 3.6, "HISS": 3.71}, "longest_move_of_an_atom_Å": {"HSE06": 0.29, "DD-r²SCAN": 0.27, "HISS": 0.26}, "part_of_each_relaxation_energy_from_ions_beyond_the_cell_eV": 0.28, "states": [{"charge": 2, "net_spin_μB": 1, "structure_in_HSE06": "One La lies on a 7-fold site of Hf, with 8 O at 2.22 to 3.25 Å. A 3-fold site of O is empty, 1.80 Å from the La.", "relaxation_is_a_rough_one_from_an_extended_curve_in": "HSE06, DD-r²SCAN and HISS", "relaxation_energy_eV": {"HSE06": 1.09, "DD-r²SCAN": 1.09, "HISS": 1.35}, "phonon_energy_meV": {"HSE06": 24, "DD-r²SCAN": 25, "HISS": 26}, "Huang_Rhys_factor": {"HSE06": 37.0, "DD-r²SCAN": 36.0, "HISS": 45.0}}, {"charge": 1, "net_spin_μB": 0, "structure_in_HSE06": "One La lies on a 7-fold site of Hf, with 7 O at 2.21 to 3.01 Å. A 3-fold site of O is empty, 1.84 Å from the La.", "relaxation_energy_eV": {"HSE06": 1.46, "DD-r²SCAN": 1.5, "HISS": 1.57}, "phonon_energy_meV": {"HSE06": 31, "DD-r²SCAN": 30, "HISS": 30}, "Huang_Rhys_factor": {"HSE06": 42.0, "DD-r²SCAN": 44.0, "HISS": 46.0}}], "electron_capture": {"reaction": "La_Hf–v_O(+2) + e⁻ → La_Hf–v_O(+1)", "centre": "attractive", "energy_released_eV": {"HSE06": 5.54, "DD-r²SCAN": 5.94, "HISS": 5.95}, "barrier_on_the_curves_eV": {"HSE06": "over 2.5", "DD-r²SCAN": "over 2.5", "HISS": "over 2.5"}, "Marcus's_barrier_eV": {"HSE06": "over 2.5", "DD-r²SCAN": "over 2.5", "HISS": "over 2.5"}, "emitted_light_eV": {"HSE06": 4.08, "DD-r²SCAN": 4.45, "HISS": 4.38}, "its_width_at_0_K_eV": {"HSE06": 0.57, "DD-r²SCAN": 0.56, "HISS": 0.57}, "doubts_on_the_cross_section": "In HSE06 the capture releases over three times its relaxation energy, where one vibration gives far too little, and other routes usually take over. The coupling along the line is very weak, as it is where symmetry forbids it, so other vibrations, or a band just past the edge, may carry the capture. An attractive centre often captures much faster through its hydrogen-like states.", "direct_multiphonon_cross_section_at_300_K_cm²": {"HSE06": "under 1e-24", "DD-r²SCAN": "under 1e-24", "HISS": "under 1e-24"}, "in_HSE06": {"coupling_eV_per_u½Å": 0.0034, "coupling_taken_at": "La_Hf–v_O(+2)", "Sommerfeld_factor_at_300_K": 21.0}}, "hole_capture": {"reaction": "La_Hf–v_O(+1) + h⁺ → La_Hf–v_O(+2)", "centre": "repulsive", "energy_released_eV": {"HSE06": 0.18, "DD-r²SCAN": 0.64, "HISS": 0.63}, "barrier_rests_on_an_extended_curve_in": "HSE06 and DD-r²SCAN", "barrier_on_the_curves_eV": {"DD-r²SCAN": 0.07}, "Marcus's_barrier_eV": {"HSE06": 0.24, "DD-r²SCAN": 0.08, "HISS": 0.12}, "absorbed_light_that_frees_the_carrier_eV": {"HSE06": 1.64, "DD-r²SCAN": 2.13, "HISS": 2.19}, "direct_multiphonon_cross_section_at_300_K_cm²": {"HSE06": 4.3e-20, "DD-r²SCAN": 2.1e-17, "HISS": 2.8e-18}, "its_range_among_the_hybrids_in_decades": 2.7, "in_HSE06": {"coupling_eV_per_u½Å": 0.053, "coupling_taken_at": "La_Hf–v_O(+2)", "Sommerfeld_factor_at_300_K": 0.0014, "coefficient_at_300_K_cm³_per_s": 2.8e-13, "cross_section_cm²": {"150 K": 4.3e-23, "450 K": 8.7e-19}, "its_activation_energy_near_300_K_eV": 0.22}}, "agreement_between_methods": {"the_level_lies": {"in the gap's lower half": "HSE06, DD-r²SCAN and HISS"}, "the_lower_barrier_on_the_curves_is": {"the hole's": "HSE06, DD-r²SCAN and HISS"}, "the_electron's_capture_is": {"inverted": "HSE06, DD-r²SCAN and HISS"}, "the_hole's_capture_is": {"not inverted": "HSE06, DD-r²SCAN and HISS"}, "range_of_λ_among_the_hybrids_as_percent_of_its_mean": 13}, "atoms_in_HSE06": {"orbital_that_takes_the_carrier": "By Löwdin's projections at x = 0.5 and one k-point, which can make like atoms differ, it has 52% on O6 (mostly p), 20% on O5 (mostly p) and 6% on O12 (mostly p), and 4% on the half of the atoms that is furthest from the defect.", "bonds_and_near_distances_that_change_most_Å_from_+2_to_+1": ["Hf5–O6 2.588 → 2.214", "O5–O6 2.39 → 2.73", "O6–La1 3.254 → 3.562", "Hf2–O11 2.104 → 2.221", "Hf3–O5 2.171 → 2.058", "Hf4–O6 2.185 → 2.080", "Hf4–O13 2.185 → 2.275", "Hf2–La1 3.457 → 3.426", "La1–Hf1 3.855 → 3.883"], "shortest_distances_between_a_vacancy's_neighbours_Å": ["Hf–La 3.46 → 3.43 (3.31 in the perfect crystal)", "Hf–Hf 3.83 → 3.83 (3.41 in the perfect crystal)", "La–Hf 3.86 → 3.88 (3.91 in the perfect crystal)"], "columns": "atom | place at x = 0, in Å from the defect's middle | move to x = 1, in Å | moments at x = 0 and 1, in μB | Bader charges likewise", "nearest_atoms": ["La1 | 0.76 0.44 0.18 | 0.02 0.03 0.00 | 0.00 0.00 | 2.19 2.18", "O1 | -2.77 -0.89 -0.97 | 0.07 0.02 0.01 | 0.00 0.00 | -1.43 -1.43", "O2 | -0.27 2.30 0.82 | -0.02 -0.01 0.04 | 0.00 0.00 | -1.35 -1.35", "O3 | 1.78 -0.97 1.63 | 0.00 -0.01 0.00 | 0.00 0.00 | -1.38 -1.39", "Hf1 | -2.07 -2.14 0.62 | 0.01 0.00 0.00 | 0.00 0.00 | 2.73 2.73", "O4 | -1.01 -1.00 2.06 | -0.01 -0.01 0.02 | 0.00 0.00 | -1.40 -1.40", "O5 | 0.13 1.11 -2.04 | -0.02 0.17 0.12 | 0.22 0.00 | -1.23 -1.35", "Hf2 | -1.70 0.37 -2.25 | 0.11 -0.06 -0.04 | -0.01 0.00 | 2.70 2.71", "O6 | -0.29 -1.21 -2.42 | -0.07 -0.08 -0.27 | 0.67 0.00 | -0.94 -1.38", "O7 | 2.18 -1.04 -1.12 | -0.03 0.01 -0.02 | 0.00 0.00 | -1.39 -1.40", "O8 | 2.10 1.71 1.79 | 0.00 0.00 0.01 | 0.00 0.00 | -1.39 -1.39", "O9 | 2.50 1.77 -0.95 | 0.04 0.00 0.01 | 0.00 0.00 | -1.40 -1.40", "O10 | -0.19 -2.92 0.72 | 0.01 0.01 -0.02 | 0.00 0.00 | -1.37 -1.38", "O11 | -2.52 1.76 -0.90 | -0.01 0.01 -0.01 | 0.00 0.00 | -1.41 -1.42", "Hf3 | 1.41 2.79 -2.55 | -0.03 -0.01 0.03 | 0.01 0.00 | 2.78 2.77", "Hf4 | 1.51 -2.44 -2.49 | -0.12 0.04 -0.03 | 0.00 0.00 | 2.76 2.77", "O12 | 0.21 -3.86 -1.81 | 0.01 -0.06 -0.01 | 0.04 0.00 | -1.34 -1.36", "O13 | 2.56 -3.49 -0.88 | -0.02 0.01 0.01 | 0.00 0.00 | -1.40 -1.40", "Hf5 | -1.09 -2.01 -4.75 | 0.03 0.04 0.07 | 0.00 0.00 | 2.77 2.77"]}, "curves_in_HSE06": {"columns": "x | Q in u½Å | the cell's energy in eV above its own minimum, of La_Hf–v_O(+2) | of La_Hf–v_O(+1). Brackets mark a point that the curve leaves out, as one charge's electrons are changing their state there or before it, and a dash one that wasn't obtained.", "points": ["-1.68 | -5.88 | 2.595 | 7.339", "-1.24 | -4.33 | 1.401 | 5.323", "-0.82 | -2.88 | 0.608 | 3.643", "-0.42 | -1.48 | 0.156 | 2.292", "0.00 | 0.00 | 0.000 | 1.180", "0.25 | 0.88 | 0.050 | 0.682", "0.50 | 1.75 | 0.186 | 0.313", "0.75 | 2.63 | (0.339) | 0.081", "1.00 | 3.50 | (0.357) | 0.000", "1.33 | 4.67 | (0.512) | 0.161", "1.63 | 5.71 | (0.963) | 0.632", "1.91 | 6.69 | (1.750) | 1.442", "2.17 | 7.62 | (2.939) | 2.655"]}, "host_crystal": {"primitive_cell_Å": ["5.1136 0.0000 -0.0068", "0.0000 5.1816 0.0000", "-0.8647 0.0000 5.2237"], "supercell_matrix": [[-1, 2, -1], [1, 2, 1], [2, -1, -1]], "nearest_image_Å": 12.4, "means_over_directions_in_r²SCAN": {"optical_permittivity": 4.55, "static_permittivity": 17.6, "mean_longitudinal_optical_phonon_meV": 83}, "masses_of_one_band_and_valley_in_HSE06": {"electron": {"density_of_states": 1.6, "harmonic_mean": 1.3}, "hole": {"density_of_states": 3.1, "harmonic_mean": 2.7}}}, "notes_on_the_results": {"notes_with_values_in_HSE06_unless_they_name_another_method": ["In r²SCAN a carrier spread over the cell on relaxing, so there are no values.", "With no defect, this host traps two holes in HSE06 as an O–O bond, and this level is little deeper than that, if at all. "]}, "run_times": ["HSE06 relaxation and search for lower electronic states in our DFT code, 3 runs (143 atoms): 29 to 39 s each on one H100.", "HSE06 in our DFT code: both charges' relaxations, the points of both curves, and the searches for lower electronic states (143 atoms): 245 s on one H100.", "HSE06 relaxation of the perfect supercell, and band edges in the primitive cell, in our DFT code (144 atoms): 19 s on one H200.", "HSE06 electron–phonon couplings with the band edges in our DFT code (143 atoms): 113 s on one H100.", "DD-r²SCAN in our DFT code: both charges' relaxations, the points of both curves, and the searches for lower electronic states (143 atoms): 326 s on one H100.", "DD-r²SCAN relaxation of the perfect supercell, and band edges in the primitive cell, in our DFT code (144 atoms): 17 s on one H200.", "HISS in our DFT code: both charges' relaxations, the points of both curves, and the searches for lower electronic states (143 atoms): 328 s on one H100.", "HISS relaxation of the perfect supercell, and band edges in the primitive cell, in our DFT code (144 atoms): 49 s on one H200.", "r²SCAN in our DFT code: both charges' relaxations, the points of both curves, and the searches for lower electronic states (143 atoms): 1,649 s on 32 vCPUs (Intel Xeon).", "r²SCAN relaxation of the perfect supercell, and band edges in the primitive cell, in our DFT code (144 atoms): 20 s on 32 vCPUs (AMD EPYC)."]}